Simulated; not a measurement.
{"formula": "C16H20O3", "space_group": "P-1", "property": "band gap", "method": {"name": "HSE06, without phonons or spin–orbit coupling, but for the values that name the coupling", "program": "dft", "known_error": ""}, "notes": ["Coordinates of k are in the reciprocal axes of the conventional cell."], "values": {"band_gap_eV": 2.86, "gap_type": "indirect", "valence_top_at": "zone-boundary point k = (0.5, −0.5, 0)", "conduction_bottom_at": "Γ", "least_direct_gap_eV": 2.96, "least_direct_gap_at": "zone-boundary point k = (0, 0.5, 0.5)", "band_gap_with_spin_orbit_eV": 2.86}, "structure": {"cell": {"a": 7.992, "b": 8.562, "c": 10.542, "alpha": 69.08, "beta": 79.37, "gamma": 91.15}, "sites": [["C", "2i", -0.0104, 0.2379, 0.41], ["C", "2i", 0.0406, 0.7639, 0.9435], ["C", "2i", 0.0375, 0.2385, 0.2696], ["C", "2i", 0.0828, 0.7509, 0.8148], ["C", "2i", 0.1032, 0.1996, 0.4966], ["C", "2i", 0.1286, 0.2067, 0.0107], ["C", "2i", 0.1672, 0.7446, 0.0352], ["C", "2i", 0.1873, 0.7204, 0.5408], ["C", "2i", 0.1977, 0.5316, 0.616], ["C", "2i", 0.2071, 0.2175, 0.2175], ["C", "2i", 0.2377, 0.7635, 0.3849], ["C", "2i", 0.252, 0.201, 0.0898], ["C", "2i", 0.2755, 0.1698, 0.452], ["C", "2i", 0.3314, 0.163, 0.8341], ["C", "2i", 0.3446, 0.2232, 0.2967], ["C", "2i", 0.4163, 0.409, 0.2492], ["H", "2i", 0.0645, 0.1816, 0.6052], ["H", "2i", 0.1005, 0.4593, 0.5938], ["H", "2i", 0.1322, 0.6283, 0.1263], ["H", "2i", 0.1686, 0.8469, 0.0742], ["H", "2i", 0.1607, 0.6846, 0.3512], ["H", "2i", 0.1781, 0.495, 0.7282], ["H", "2i", 0.2151, 0.7354, 0.7787], ["H", "2i", 0.2254, 0.8945, 0.3251], ["H", "2i", 0.2803, 0.7903, 0.5698], ["H", "2i", 0.295, 0.7396, 0.9795], ["H", "2i", 0.3221, 0.4958, 0.5781], ["H", "2i", 0.3164, 0.4891, 0.2649], ["H", "2i", 0.3713, 0.7408, 0.3592], ["H", "2i", 0.3294, 0.1487, 0.736], ["H", "2i", 0.3825, 0.1801, 0.0551], ["H", "2i", 0.3757, 0.0505, 0.9034], ["H", "2i", 0.4169, 0.2729, 0.8177], ["H", "2i", 0.4753, 0.4523, 0.139], ["H", "2i", 0.5131, 0.4161, 0.3081], ["H", "2i", 0.4887, 0.9367, 0.6443], ["O", "2i", 0.1601, 0.1845, 0.8885], ["O", "2i", 0.3744, 0.1136, 0.5313], ["O", "2i", 0.4802, 0.1299, 0.2683]], "relaxed_in": "r²SCAN+rVV10", "starting_structure": "a measured one from the Crystallography Open Database"}, "ground_state": {"method": "r²SCAN+rVV10", "program": "dft", "energy_above_hull_meV_per_atom": 151, "band_gap_eV": 2.15, "magnetic_order": "none"}, "notes_on_the_results": {"notes": ["Spin–orbit coupling doesn't change the gap in r²SCAN on this structure, and so is taken not to change HSE06's.", "The remaining notes are on the crystal's structure and ground state.", "Its volume ends 9% smaller than in the measured structure from which it began. The calculation leaves out thermal and zero-point expansion."]}, "run_times": {"this_property": ["HSE06 single point with band energies (78 atoms, 18 k-points, bands at 7 k-points): 45 s on 32 vCPUs (Intel Xeon).", "r²SCAN single point, 2 runs (78 atoms): 12 s (18 k-points) and 43 s (75 k-points) on 16 vCPUs (Intel Xeon).", "r²SCAN single point with band energies, 3 runs (78 atoms, 18 k-points): from 23 s (bands at 52 k-points) to 56 s (bands at 77 k-points) on 16 vCPUs (Intel Xeon), summing to 1.7 min.", "r²SCAN+SOC single point with band energies (78 atoms, 18 k-points, with a search for the band edges over many further k-points): 31 s on 16 vCPUs (Intel Xeon).", "Together these used 75 vCPU-minutes.", "Of these, the runs added for a study of the band edges with spin–orbit coupling (methods run: r²SCAN, r²SCAN+SOC) used 51 vCPU-minutes.", "A calculation may also rest on runs that weren't added for it."]}}